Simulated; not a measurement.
{"series": "N–P pairs in conductors", "what_changes": "the host", "about": "These values are gathered from the members' own records, and the series may have further members that aren't given here. A pair of members is compared in the methods that have both. The methods disagree on it if two put it in opposite orders, each by more than any stated margin, and it's otherwise too close to tell if one is within that margin. Signs are counted likewise. A percentage is null where the mean size is within the margin. Agreement between methods doesn't show that they're right.", "quantities": [{"quantity": "the greatest binding energy among the forms calculated, positive where the two attract, in eV", "methods_and_checks": ["Plane-wave PAW DFT in VASP 6.6.1, at 0 K and with no zero-point energy, in one periodic supercell of the ideal crystal. The learned potential PET-MAD proposed starts, and r²SCAN relaxed them. PBEsol and RPBE are single points on those structures, scaled to each one's own volume, and might themselves prefer others. All three share r²SCAN's corrections for a denser k-mesh and for elastic images. Against five measured pairs of substitutional metals in Cu and Ag, r²SCAN's mean error is 0.03 eV (29%), and it missed our mark on their differences, so close members may be out of order. It binds six measured pairs with interstitial guests in Nb and Ta 8 to 80% too weakly, which met our mark for two interstitials, and missed it for an interstitial with a substitutional guest. Compounds haven't been checked. In three tests in Al and Cu, a larger cell moved r²SCAN's values by 0.001 to 0.08 eV (2 to 60%)."], "members": [{"member": "Cu, with N (between the sites) and P (in place of Cu)", "note": "r²SCAN's are 1.67 Å apart. Its own record lists doubts.", "r²SCAN": 0.471, "PBEsol": 0.448, "RPBE": 0.513}, {"member": "Mo, with N (between the sites) and P (in place of Mo)", "note": "r²SCAN's are 1.73 Å apart. Its own record lists doubts.", "r²SCAN": 0.705, "PBEsol": 0.674, "RPBE": 0.609}, {"member": "Ru, with N (between the sites) and P (in place of Ru)", "note": "r²SCAN's are 1.67 Å apart. Its own record lists doubts.", "r²SCAN": 1.155, "PBEsol": 1.026, "RPBE": 1.082}], "agreement": {"margin": 0.02, "all methods": {"on_each_member's_sign": {"agree": 3, "disagree": 0}, "on_each_pair's_order": {"agree": 3, "disagree": 0}}, "PBEsol against r²SCAN": {"on_each_member's_sign": {"agree": 3, "disagree": 0}, "on_each_pair's_order": {"agree": 3, "disagree": 0}, "mean_difference": -0.061, "mean_absolute_difference_as_percent_of_the_mean_size": 7.9, "mean_absolute_difference_in_changes_between_members_as_percent_of_their_mean_size": 15.5}, "RPBE against r²SCAN": {"on_each_member's_sign": {"agree": 3, "disagree": 0}, "on_each_pair's_order": {"agree": 3, "disagree": 0}, "mean_difference": -0.0423, "mean_absolute_difference_as_percent_of_the_mean_size": 9.1, "mean_absolute_difference_in_changes_between_members_as_percent_of_their_mean_size": 20.2}}}, {"quantity": "the binding energy of the closest form calculated (r²SCAN's lowest of any within 0.15 Å of the least distance), positive where the two attract, in eV", "methods_and_checks": ["Plane-wave PAW DFT in VASP 6.6.1, at 0 K and with no zero-point energy, in one periodic supercell of the ideal crystal. The learned potential PET-MAD proposed starts, and r²SCAN relaxed them. PBEsol and RPBE are single points on those structures, scaled to each one's own volume, and might themselves prefer others. All three share r²SCAN's corrections for a denser k-mesh and for elastic images. Against five measured pairs of substitutional metals in Cu and Ag, r²SCAN's mean error is 0.03 eV (29%), and it missed our mark on their differences, so close members may be out of order. It binds six measured pairs with interstitial guests in Nb and Ta 8 to 80% too weakly, which met our mark for two interstitials, and missed it for an interstitial with a substitutional guest. Compounds haven't been checked. In three tests in Al and Cu, a larger cell moved r²SCAN's values by 0.001 to 0.08 eV (2 to 60%)."], "members": [{"member": "Cu, with N (between the sites) and P (in place of Cu)", "note": "r²SCAN's are 1.67 Å apart. Its own record lists doubts.", "r²SCAN": 0.471, "PBEsol": 0.448, "RPBE": 0.513}, {"member": "Mo, with N (between the sites) and P (in place of Mo)", "note": "r²SCAN's are 1.73 Å apart. Its own record lists doubts.", "r²SCAN": 0.705, "PBEsol": 0.674, "RPBE": 0.609}, {"member": "Ru, with N (between the sites) and P (in place of Ru)", "note": "r²SCAN's are 1.67 Å apart. Its own record lists doubts.", "r²SCAN": 1.155, "PBEsol": 1.026, "RPBE": 1.082}], "agreement": {"margin": 0.02, "all methods": {"on_each_member's_sign": {"agree": 3, "disagree": 0}, "on_each_pair's_order": {"agree": 3, "disagree": 0}}, "PBEsol against r²SCAN": {"on_each_member's_sign": {"agree": 3, "disagree": 0}, "on_each_pair's_order": {"agree": 3, "disagree": 0}, "mean_difference": -0.061, "mean_absolute_difference_as_percent_of_the_mean_size": 7.9, "mean_absolute_difference_in_changes_between_members_as_percent_of_their_mean_size": 15.5}, "RPBE against r²SCAN": {"on_each_member's_sign": {"agree": 3, "disagree": 0}, "on_each_pair's_order": {"agree": 3, "disagree": 0}, "mean_difference": -0.0423, "mean_absolute_difference_as_percent_of_the_mean_size": 9.1, "mean_absolute_difference_in_changes_between_members_as_percent_of_their_mean_size": 20.2}}}]}